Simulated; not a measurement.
{"material": "amorphous SiO₂/largely crystalline HfO₂ with an oxide layer of 75% Ti and 25% W", "family": "dipole layers between amorphous silica and largely crystalline hafnia", "design": {"dopant": "W", "codopant": "Ti", "share": 75}, "added_cations_1e14_per_cm2": {"Ti": 5.44, "W": 1.81}, "method": "Learned potentials made this structure. NEP89 quenched the two films, and PET-MAD relaxed them, and then, with every mass set to 25 u, melted the middle of the stack at 5000 K, held it at 3200 K for 4.5 ps, cooled it to 1400 K in 9 ps and then to 100 K, and relaxed it. r²SCAN at 500 eV (PAW, Γ point, dipole correction) then relaxed it for up to 12 steps, towards 0.12 eV/Å. Atoms tagged 0 stayed where the potentials put them, and those tagged 2 moved as one body. The undoped stacks' and crystalline oxides' values were calculated beforehand in the DFT code, with the same PAW files. A threshold shift is the vacuum step of a blank, which is the same stack with a layer of HfO₂, less this stack's.", "check_against_measurements": "This method missed its check: for six elements, differences between mean shifts were 0.32 V off, where 0.25 was allowed and predicting no change gives 0.44. That supports a large change's direction, and not its size. The other quantities are unchecked. Measured with Ti alone, in other stacks: about +0.25 V for 1 nm of its oxide (Maeng et al., Applied Physics Letters 96, 082905, 2010). No measured shift was compared for W.", "limits": "There is no silicon channel, gate metal or fixed charge, and the layer was put at the interface by hand. The potentials have no explicit long-range electrostatics. PET-MAD's energies favour large dipoles more than r²SCAN's do, so it probably exaggerates differences between layers. The slab's free faces can set its gap. The melt's height is fixed by an assumed volume for each oxide, which the added thickness mostly repeats.", "note": "This is one small glass. Its step scatters from glass to glass by 0.6 to 1.2 V, depending on the layer, so only the mean of many is a prediction. A state's shares are as the DFT code divides it among the atoms, and another division would give other shares.", "zero_of_the_shifts": "The blank only adds HfO₂ to HfO₂, which should shift nothing, yet its vacuum step lies 0.26 ± 0.05 V from that of the stack with no layer, for an unknown cause. So the zero of these shifts is unsure by about that much, and those from the blank were mostly more negative than the measured ones. This layer's mean shift is negative from the blank and positive from the stack with no layer, so the calculation doesn't show which way it moves a threshold.", "threshold_shift_of_all_cells_V": {"mean": -0.244, "standard_error": 0.078, "cells": 125, "mean_from_the_stack_with_no_layer": 0.011}, "r2SCAN": {"vacuum_step_hafnia_less_silica_eV": -2.429, "slab_gap_eV": 3.134, "highest_filled_state_shares": {"O": 0.96, "Si": 0.04, "Hf": 0.0, "Ti": 0.0, "W": 0.0}, "lowest_empty_state_shares": {"O": 0.24, "Si": 0.0, "Hf": 0.06, "Ti": 0.68, "W": 0.01}, "threshold_shift_V": 0.784, "largest_force_left_eV_per_angstrom": 0.119, "dopants": {"Ti": {"effective_coordination_number": 4.47, "oxygen_bond_angstrom": 1.867, "share_of_its_oxygens_on_Si": 0.19, "share_of_its_oxygens_on_Hf": 0.65}, "W": {"effective_coordination_number": 4.92, "oxygen_bond_angstrom": 1.857, "share_of_its_oxygens_on_Si": 0.18, "share_of_its_oxygens_on_Hf": 0.45}}, "Si_O_Si_bridges": 44, "oxygens_on_one_Si": 8, "O_O_bonds": 0}, "structure_from_the_learned_potentials": {"cell_angstrom": [10.5, 10.5, 29.0], "elements": "O O O O O O Si Si Si O O O Si O Si Si Si Si O O O O O Si O O O Si O O Si O O O Si O O O Si O O Si O O O O O Si Si O Si O O O O O Si O O Si O Si O Si Si Si O O Si O O O O Hf Hf O Hf Hf O O Hf O O O Hf O O O O O O O Hf O Hf O O O O O Hf Hf O O O Hf Hf Hf O Hf O Hf O O O Hf O Hf O O O O O Hf O O O O O Hf O O Hf O Hf O O O Hf O O Hf Hf O O O O O O Ti O O O O W Ti O O O Ti Ti O Ti O O O W O O Ti", "tags": "11001100000011010001100001110101101101101100000100001011100001010101011112222112122221212122212121222122211211112112121221211112221211111111221211111111111111111111111111", "positions_angstrom": [[2.029, 6.665, 15.303], [1.461, 6.455, 11.174], [2.245, 6.961, 5.798], [9.739, 0.756, 5.011], [0.469, 1.29, 10.793], [6.386, 9.856, 10.304], [4.377, 3.445, 6.579], [8.325, 4.834, 6.36], [2.793, 5.748, 6.726], [3.972, 4.904, 5.947], [1.731, 2.239, 8.649], [9.006, 8.667, 5.339], [9.146, 4.35, 13.22], [6.371, 1.914, 14.42], [6.05, 4.673, 8.587], [7.27, 0.122, 11.409], [5.438, 9.182, 6.416], [8.047, 7.608, 6.136], [8.058, 1.578, 6.782], [2.768, 2.444, 11.072], [4.515, 1.259, 12.605], [2.16, 9.079, 7.548], [0.265, 2.458, 6.588], [9.608, 6.411, 8.37], [4.755, 3.789, 8.14], [6.788, 3.983, 9.876], [3.463, 6.24, 13.015], [0.959, 10.238, 11.071], [3.973, 8.956, 5.74], [8.34, 3.594, 12.062], [6.451, 1.424, 6.66], [7.017, 1.668, 11.064], [10.172, 5.315, 12.474], [10.213, 9.863, 7.218], [0.246, 5.424, 10.971], [0.673, 3.954, 10.426], [1.187, 9.284, 5.141], [5.684, 6.18, 9.046], [5.158, 2.489, 13.499], [9.506, 5.06, 7.472], [9.62, 6.02, 9.944], [3.052, 6.375, 11.484], [5.422, 9.258, 8.059], [1.712, 4.614, 7.198], [3.032, 2.526, 6.466], [6.487, 8.022, 6.009], [5.645, 2.652, 5.948], [4.14, 6.434, 9.43], [9.346, 2.083, 5.922], [3.34, 6.514, 8.039], [2.411, 8.58, 6.013], [6.914, 4.845, 7.206], [3.343, 6.453, 18.983], [8.411, 7.38, 7.745], [0.702, 9.442, 9.69], [0.36, 9.407, 12.342], [1.387, 2.518, 10.227], [0.404, 7.352, 8.142], [8.251, 6.157, 5.423], [1.647, 2.975, 7.22], [6.047, 0.08, 5.856], [3.555, 1.04, 11.312], [5.942, 1.275, 8.193], [6.939, 3.25, 11.318], [10.173, 9.781, 5.597], [5.483, 10.5, 9.117], [8.738, 3.546, 5.438], [4.23, 0.624, 9.902], [0.667, 8.96, 8.162], [5.745, 3.546, 12.381], [2.502, 10.347, 11.562], [4.105, 3.194, 14.51], [5.531, 6.749, 20.288], [1.99, 4.422, 22.456], [8.987, 4.416, 22.462], [0.238, 0.28, 22.165], [0.243, 7.005, 23.558], [7.068, 7.934, 19.833], [5.484, 9.447, 20.291], [7.241, 5.531, 22.178], [8.622, 0.285, 18.734], [7.241, 0.282, 22.172], [5.492, 5.862, 23.989], [0.222, 3.002, 21.974], [3.739, 1.752, 23.558], [7.073, 4.743, 18.506], [1.988, 0.612, 23.975], [3.146, 1.7, 16.764], [5.487, 3.05, 23.942], [1.568, 9.936, 16.315], [1.998, 8.305, 23.921], [3.757, 8.254, 21.969], [0.234, 1.754, 23.557], [7.089, 9.443, 18.452], [3.748, 7.008, 23.557], [1.987, 4.147, 20.395], [8.994, 8.303, 23.935], [6.769, 1.515, 18.996], [1.994, 5.866, 23.981], [1.982, 3.052, 23.924], [5.493, 9.667, 22.453], [0.131, 8.399, 19.666], [8.99, 0.607, 23.982], [3.742, 0.282, 22.163], [5.498, 8.304, 23.932], [7.332, 3.271, 19.865], [7.288, 0.312, 15.082], [5.493, 4.416, 22.465], [1.678, 1.802, 19.272], [3.507, 2.904, 19.864], [4.315, 5.346, 16.314], [5.008, 5.507, 18.491], [5.484, 0.607, 23.98], [9.012, 4.373, 20.314], [5.728, 0.197, 16.704], [7.237, 1.754, 23.564], [0.074, 4.14, 18.151], [8.989, 9.666, 22.455], [9.962, 8.402, 15.869], [8.996, 5.86, 23.986], [3.747, 3.003, 21.976], [4.006, 3.715, 18.132], [3.745, 5.529, 22.173], [5.374, 8.683, 16.607], [5.882, 6.545, 14.384], [5.382, 3.947, 20.29], [9.32, 0.059, 14.432], [8.98, 3.05, 23.94], [7.235, 3.0, 21.979], [1.991, 9.671, 22.449], [8.915, 9.444, 20.328], [0.239, 5.528, 22.172], [3.84, 8.096, 19.846], [8.542, 0.436, 16.742], [0.267, 3.143, 19.838], [8.687, 3.635, 16.71], [6.977, 8.771, 15.341], [0.002, 10.003, 18.338], [2.372, 0.369, 17.917], [8.833, 7.043, 19.288], [0.237, 8.253, 21.972], [7.245, 7.007, 23.564], [8.924, 5.448, 17.945], [7.247, 8.252, 21.974], [10.194, 5.619, 16.22], [4.076, 1.062, 19.322], [0.742, 7.243, 18.197], [8.534, 7.772, 13.441], [7.85, 6.492, 16.47], [3.773, 6.457, 14.842], [1.742, 3.94, 16.03], [5.847, 7.31, 17.944], [3.935, 9.356, 18.106], [8.779, 10.088, 11.214], [7.545, 6.888, 14.744], [0.696, 7.12, 16.363], [3.777, 7.578, 10.554], [4.091, 8.168, 15.29], [2.004, 9.108, 20.19], [9.16, 9.442, 12.905], [3.461, 3.448, 16.227], [8.152, 5.24, 14.124], [10.292, 10.162, 16.108], [3.621, 5.221, 10.434], [9.112, 1.932, 19.725], [9.973, 3.416, 14.294], [10.394, 3.47, 16.124], [7.171, 10.232, 13.011], [0.241, 1.774, 16.482], [5.538, 0.208, 18.648]]}, "structure_after_r2SCAN": {"cell_angstrom": [10.5, 10.5, 29.0], "elements": "O O O O O O Si Si Si O O O Si O Si Si Si Si O O O O O Si O O O Si O O Si O O O Si O O O Si O O Si O O O O O Si Si O Si O O O O O Si O O Si O Si O Si Si Si O O Si O O O O Hf Hf O Hf Hf O O Hf O O O Hf O O O O O O O Hf O Hf O O O O O Hf Hf O O O Hf Hf Hf O Hf O Hf O O O Hf O Hf O O O O O Hf O O O O O Hf O O Hf O Hf O O O Hf O O Hf Hf O O O O O O Ti O O O O W Ti O O O Ti Ti O Ti O O O W O O Ti", "tags": "11001100000011010001100001110101101101101100000100001011100001010101011112222112122221212122212121222122211211112112121221211112221211111111221211111111111111111111111111", "positions_angstrom": [[1.819, 6.804, 15.264], [1.333, 6.49, 11.081], [2.245, 6.961, 5.798], [9.739, 0.756, 5.011], [0.425, 1.306, 10.779], [6.338, 9.842, 10.264], [4.377, 3.445, 6.579], [8.325, 4.834, 6.36], [2.793, 5.748, 6.726], [3.972, 4.904, 5.947], [1.731, 2.239, 8.649], [9.006, 8.667, 5.339], [8.984, 4.39, 13.168], [6.254, 2.129, 14.283], [6.05, 4.673, 8.587], [7.19, 0.164, 11.331], [5.438, 9.182, 6.416], [8.047, 7.608, 6.136], [8.058, 1.578, 6.782], [2.719, 2.46, 11.053], [4.454, 1.305, 12.555], [2.16, 9.079, 7.548], [0.265, 2.458, 6.588], [9.608, 6.411, 8.37], [4.755, 3.789, 8.14], [6.854, 3.99, 9.803], [3.23, 6.207, 12.93], [0.911, 10.258, 11.059], [3.973, 8.956, 5.74], [8.256, 3.584, 12.004], [6.451, 1.424, 6.66], [6.911, 1.693, 10.974], [10.114, 5.282, 12.47], [10.213, 9.863, 7.218], [0.151, 5.411, 10.948], [0.613, 3.959, 10.396], [1.187, 9.284, 5.141], [5.671, 6.162, 9.096], [5.025, 2.629, 13.346], [9.506, 5.06, 7.472], [9.526, 6.009, 9.936], [2.914, 6.386, 11.384], [5.422, 9.258, 8.059], [1.712, 4.614, 7.198], [3.032, 2.526, 6.466], [6.487, 8.022, 6.009], [5.645, 2.652, 5.948], [4.123, 6.424, 9.425], [9.346, 2.083, 5.922], [3.34, 6.514, 8.039], [2.411, 8.58, 6.013], [6.914, 4.845, 7.206], [2.907, 6.677, 18.562], [8.411, 7.38, 7.745], [0.672, 9.446, 9.689], [0.284, 9.433, 12.326], [1.342, 2.531, 10.207], [0.404, 7.352, 8.142], [8.251, 6.157, 5.423], [1.647, 2.975, 7.22], [6.047, 0.08, 5.856], [3.5, 1.053, 11.268], [5.942, 1.275, 8.193], [6.876, 3.268, 11.235], [10.173, 9.781, 5.597], [5.443, 10.507, 9.09], [8.738, 3.546, 5.438], [4.179, 0.619, 9.87], [0.667, 8.96, 8.162], [5.624, 3.634, 12.199], [2.451, 10.365, 11.554], [3.916, 3.343, 14.284], [5.003, 6.913, 20.029], [1.498, 4.555, 22.177], [8.495, 4.548, 22.183], [-0.254, 0.413, 21.885], [-0.248, 7.138, 23.278], [6.569, 8.066, 19.559], [5.011, 9.615, 20.014], [6.749, 5.664, 21.898], [8.176, 0.414, 18.475], [6.749, 0.414, 21.892], [5.001, 5.994, 23.709], [-0.269, 3.135, 21.694], [3.248, 1.885, 23.278], [6.671, 4.929, 18.268], [1.496, 0.745, 23.695], [2.925, 1.817, 16.453], [4.995, 3.183, 23.663], [1.234, 9.991, 16.122], [1.506, 8.438, 23.641], [3.265, 8.387, 21.69], [-0.257, 1.886, 23.277], [6.634, 9.593, 18.172], [3.256, 7.14, 23.278], [1.526, 4.287, 20.138], [8.502, 8.435, 23.655], [6.341, 1.675, 18.682], [1.502, 5.998, 23.701], [1.49, 3.185, 23.644], [5.002, 9.8, 22.174], [-0.402, 8.452, 19.418], [8.498, 0.74, 23.703], [3.251, 0.414, 21.883], [5.006, 8.436, 23.653], [6.889, 3.423, 19.556], [7.026, 0.437, 14.869], [5.001, 4.549, 22.186], [1.27, 1.916, 19.048], [3.058, 3.061, 19.604], [4.09, 5.458, 16.098], [4.603, 5.659, 18.233], [4.993, 0.74, 23.701], [8.593, 4.498, 20.012], [5.4, 0.342, 16.395], [6.746, 1.886, 23.285], [-0.145, 4.314, 17.945], [8.497, 9.799, 22.176], [9.684, 8.42, 15.521], [8.504, 5.993, 23.707], [3.256, 3.136, 21.697], [3.558, 3.883, 17.889], [3.253, 5.662, 21.893], [5.102, 8.832, 16.36], [5.678, 6.648, 14.187], [4.931, 4.099, 20.021], [9.124, 0.196, 14.277], [8.489, 3.183, 23.661], [6.744, 3.133, 21.7], [1.5, 9.804, 22.17], [8.436, 9.586, 20.072], [-0.252, 5.661, 21.892], [3.354, 8.27, 19.533], [8.237, 0.582, 16.505], [-0.163, 3.234, 19.586], [8.414, 3.668, 16.692], [6.752, 8.859, 15.169], [-0.53, 9.954, 18.048], [2.003, 0.61, 17.585], [8.327, 7.148, 19.192], [-0.254, 8.386, 21.692], [6.754, 7.14, 23.285], [8.631, 5.609, 17.776], [6.755, 8.384, 21.695], [9.891, 5.597, 15.919], [3.653, 1.236, 19.048], [0.026, 7.135, 17.982], [8.278, 7.84, 13.198], [7.631, 6.629, 16.307], [3.548, 6.592, 14.679], [1.457, 3.998, 15.779], [5.51, 7.439, 17.706], [3.565, 9.538, 17.797], [8.724, 10.186, 11.168], [7.336, 7.0, 14.55], [0.336, 7.1, 16.137], [3.715, 7.576, 10.528], [3.88, 8.321, 14.985], [1.501, 9.173, 19.896], [9.07, 9.492, 12.827], [3.185, 3.592, 15.963], [7.949, 5.333, 13.964], [9.968, 10.169, 15.937], [3.523, 5.219, 10.391], [8.674, 2.054, 19.46], [9.673, 3.374, 14.259], [10.116, 3.503, 16.066], [7.002, 10.291, 12.904], [0.074, 1.832, 16.554], [5.098, 0.37, 18.347]]}, "run_times": ["melt and quench of 2 cells with the learned potential PET-MAD, 64 runs (170 atoms): 3,708 to 6,446 s each on 4 vCPUs (AMD EPYC).", "r²SCAN relaxation, 128 runs (170 atoms): 111 to 1,023 s each on 16 vCPUs (AMD EPYC, Intel Xeon).", "HSE06 single point, 4 runs (170 atoms): 633 to 946 s each on 16 vCPUs (AMD EPYC, Intel Xeon)."]}